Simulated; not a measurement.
{"formula": "Bi2MgO6", "space_group": "P4_2/mnm", "property": "core-level shift in X-ray photoemission", "of": {"line": "Mg 2p", "reference": "magnesium, in space group 194"}, "method": {"name": "r²SCAN without spin–orbit coupling, with a core electron taken out of one atom in a supercell of 72 atoms, and the valence electrons relaxed (ΔSCF). Our own script subtracts the reference crystal's result", "program": "VASP 6.6.1", "known_error": "In our tests on 16 lines of oxides with a gap, 11 shifts were 0.4 to 1.5 eV above the measured ones, by 1.1 on average, and the others, which were Ti's and those of the narrow-gap Bi₂O₂Se, were up to 0.8 below them."}, "notes": ["Where Mg is bonded to oxygen or fluorine, as here, its line is less sure than usual. In our tests on oxides, a second code's shifts differed from VASP's by 0.3 to 0.5 eV.", "Counted from the valence band's top, as the known error's measurements of such crystals are too, a shift tells as much of that top as of the atom's charge. Counted from the Fermi level, as most spectra are, the line would lie higher by up to that top's real distance from the conduction band. The top is r²SCAN's, whose error differs between kinds of state, so a small shift between two crystals with unlike tops may be the functional's.", "A positive shift is a higher binding energy than the reference's. The initial-state part is from the level's depth in the ground state, and the screening part is positive where the hole is screened less well than in the reference. Satellites, vibrations and surfaces are left out.", "The level's depth is from the crystal's own cell, and the screening part from two runs of the supercell with the same settings, with the hole and without. There the hole's atom is a species of its own, and the others may have softer PAW files.", "The reference was calculated at its measured structure.", "The remaining notes are on the crystal's structure and ground state.", "The ground state's two gaps alone don't show whether spin–orbit coupling has inverted the bands."], "caution": "Some of these results are doubtful; see the notes after them.", "structure": {"cell": {"a": 4.843, "c": 9.762}, "sites": [["Bi", "4e", 0, 0, 0.333], ["Mg", "2a", 0, 0, 0], ["O", "4f", 0.3035, 0.3035, 0], ["O", "8j", 0.3075, 0.3075, 0.3344]], "relaxed_in": "r²SCAN", "starting_structure": "a calculated one from the Materials Project"}, "values": {"binding_energy_from_the_valence_band_top_eV": 47.16, "binding_energy_shift_eV": -2.34, "initial_state_part_eV": -3.92, "screening_part_eV": 1.58, "counted_from": "the valence band's top", "reference_counted_from": "the Fermi level"}, "ground_state": {"method": "r²SCAN", "program": "our DFT code", "energy_above_hull_meV_per_atom": 14, "magnetic_order": "none"}, "notes_on_the_results": {"notes": ["The permittivity couldn't be calculated, so the supercell is left charged, with no correction for that. The energies may be too low by 0.1 to 0.3 eV.", "The remaining notes are on the crystal's structure and ground state.", "In r²SCAN, a gap as narrow as this crystal's is often half the real one, or less."]}, "run_times": {"this_property": ["VASP, r²SCAN ground state with its core levels, 2 runs: 19 s (2 atoms, 5,733 k-points) and 91 s (18 atoms, 192 k-points) on 16 vCPUs.", "VASP, r²SCAN ΔSCF core-level binding energy from a ground state and a core-hole run, 2 runs: 2.1 min (36 atoms, 48 k-points) and 6.5 min (72 atoms, 3×3×3 k-mesh) on 16 vCPUs (AMD EPYC).", "Together these used 2.8 vCPU-hours.", "Its runs, timed or not, include those on its reference."]}}